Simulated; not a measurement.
{"formula": "C12H12N4O4Zn", "space_group": "P-1", "property": "relaxed structure and formation energy", "method": {"name": "r²SCAN+rVV10", "program": "dft", "known_error": "On molecular and organic crystals with hydrogen in our tests, none with a Hubbard U, it put 14 formation energies 0.1 eV per atom below their measured enthalpies, and made volumes 5% too small, on average. Its competing phases and elements may have used one too. Put on one zero, their energies agreed within 0.13 meV per atom in nine of ten, but about one magnetic run in fifty ended in another state."}, "notes": ["The hull is built from a list of measured and predicted phases of these elements, in the same method. Most of those were relaxed by a learned potential and then loosely by DFT, which in a few left the potential's cell as it was.", "The formation energy leaves out zero-point energy, which matters with so much hydrogen.", "An organic compound can lie far above the hull and still keep, since its bonds change only over high barriers.", "The groups are judged by their atoms' distances, and leave out bonds to metals.", "A label such as C1 counts that element's sites, in the structure's order.", "The formation energy is relative to hcp Zn, graphite, O₂ molecules, N₂ molecules and H₂ molecules.", "Our list of phases has no other structure of this formula, so none was compared.", "The gap in r²SCAN+rVV10 is typically 20 to 30% too narrow, by our tests."], "values": {"formation_energy_eV_per_atom": -0.145, "energy_above_hull_meV_per_atom": 365, "cohesive_energy_eV_per_atom": 4.78, "band_gap_eV": 3.03, "gap_is_direct": false, "least_direct_gap_eV": 3.09, "density_g_per_cm3": 1.74, "volume_Å3_per_atom": 9.87, "magnetic_order": "none", "covalent_groups_of_non_metals_per_formula_unit": {"C12H12N2": 1, "NO2": 2}, "dimensions_of_bonding": 1, "is_polar": false, "nearest_neighbours_Å": {"C–H": 1.08, "O–N": 1.23, "C–N": 1.34, "C–C": 1.38, "Zn–N": 2.03}, "neighbours": {"Zn": "2 N at 2.03 and 2.05 Å and 4 O at 2.04 to 2.45 Å [2 more N at 2.61 to 2.67 Å]", "C1, C2, C5 and C12": "1 H at 1.08 to 1.09 Å, 1 N at 1.34 Å and 1 C at 1.38 Å (N–C–C 122 to 123°)", "C3, C4, C7 and C9": "1 H at 1.08 Å and 2 C at 1.38 to 1.40 Å (C–C–C 119 to 120°)", "C6 and C11": "3 C at 1.39 to 1.50 Å", "C8 and C10": "2 H at 1.09 to 1.10 Å (107 to 108° apart) and 2 C at 1.50 to 1.54 Å (C–C–C 110 to 113°)", "O1, O2 and O3": "1 N at 1.25 to 1.28 Å and 1 Zn at 2.04 to 2.21 Å (N–O–Zn 93 to 104°)", "O4": "1 N at 1.23 Å and 1 Zn at 2.45 Å (N–O–Zn 86°)", "N1 and N4": "2 O at 1.23 to 1.28 Å (113 to 114° apart)", "N2 and N3": "2 C at 1.34 Å (118° apart) and 1 Zn at 2.03 to 2.05 Å", "H1, H2, H3, H4, H5, H6, H7, H8, H9, H10, H11 and H12": "1 C at 1.08 to 1.10 Å"}, "lowest_mixture_of_other_formulas": [{"formula": "NH4CH2O2N", "space_group": "Ibam", "share_of_atoms": 0.5, "formation_energy_eV_per_atom": -0.731, "structure_is_from": "the Materials Project"}, {"formula": "C", "share_of_atoms": 0.318}, {"formula": "NH3", "space_group": "P2_13", "share_of_atoms": 0.121, "formation_energy_eV_per_atom": -0.365, "structure_is_from": "the Materials Project"}, {"formula": "ZnO", "space_group": "P6_3mc", "share_of_atoms": 0.061, "formation_energy_eV_per_atom": -1.665, "structure_is_from": "the Materials Project"}], "energy_above_that_mixture_meV_per_atom": 365}, "structure": {"cell": {"a": 6.805, "b": 7.077, "c": 13.75, "alpha": 99.54, "beta": 91.65, "gamma": 93.16}, "sites": [["Zn", "2i", 0.2299, 0.3266, 0.2518], ["C", "2i", 0.0135, 0.9797, 0.6721], ["C", "2i", 0.0735, 0.6711, 0.6006], ["C", "2i", 0.1472, 0.0565, 0.6132], ["C", "2i", 0.2075, 0.7368, 0.5385], ["C", "2i", 0.2339, 0.9844, 0.0963], ["C", "2i", 0.246, 0.9339, 0.5438], ["C", "2i", 0.3018, 0.8211, 0.0413], ["C", "2i", 0.3948, 0.0083, 0.4793], ["C", "2i", 0.4027, 0.124, 0.8579], ["C", "2i", 0.4288, 0.4106, 0.9938], ["C", "2i", 0.4883, 0.7634, 0.0639], ["C", "2i", 0.48, 0.9618, 0.8068], ["O", "2i", 0.0343, 0.3885, 0.1314], ["O", "2i", 0.1077, 0.6006, 0.2542], ["O", "2i", 0.4246, 0.4329, 0.3664], ["O", "2i", 0.4591, 0.492, 0.7634], ["N", "2i", 0.0132, 0.5577, 0.1727], ["N", "2i", 0.0236, 0.2101, 0.3337], ["N", "2i", 0.3403, 0.0924, 0.1711], ["N", "2i", 0.4395, 0.4758, 0.6728], ["H", "2i", 0.0678, 0.927, 0.2751], ["H", "2i", 0.0415, 0.5191, 0.5994], ["H", "2i", 0.0897, 0.0336, 0.0811], ["H", "2i", 0.1743, 0.2108, 0.622], ["H", "2i", 0.208, 0.74, 0.982], ["H", "2i", 0.2839, 0.6347, 0.4875], ["H", "2i", 0.2591, 0.1658, 0.8364], ["H", "2i", 0.29, 0.4366, 0.9579], ["H", "2i", 0.3731, 0.1583, 0.474], ["H", "2i", 0.3791, 0.9239, 0.4048], ["H", "2i", 0.3986, 0.8709, 0.7459], ["H", "2i", 0.395, 0.3806, 0.0672]], "relaxed_in": "r²SCAN+rVV10", "before_relaxation": {"source": "a measured one from the Crystallography Open Database", "space_group": "P-1", "cell": {"a": 6.853, "b": 7.146, "c": 14.302, "alpha": 100.99, "beta": 91.83, "gamma": 94.1}, "sites": [["Zn", "2i", 0.2188, 0.3191, 0.2523], ["C", "2i", 0.0221, 0.9828, 0.6702], ["C", "2i", 0.0814, 0.674, 0.603], ["C", "2i", 0.1522, 0.0565, 0.6115], ["C", "2i", 0.2118, 0.7365, 0.5415], ["C", "2i", 0.2267, 0.9773, 0.0968], ["C", "2i", 0.249, 0.9321, 0.5448], ["C", "2i", 0.2967, 0.8197, 0.0398], ["C", "2i", 0.3942, 0.0041, 0.4807], ["C", "2i", 0.4172, 0.1322, 0.8574], ["C", "2i", 0.4369, 0.407, 0.9983], ["C", "2i", 0.4797, 0.7624, 0.0623], ["C", "2i", 0.4962, 0.9753, 0.8042], ["O", "2i", 0.0412, 0.3745, 0.136], ["O", "2i", 0.0832, 0.5935, 0.2562], ["O", "2i", 0.411, 0.4282, 0.3657], ["O", "2i", 0.4815, 0.4962, 0.7591], ["N", "2i", 0.005, 0.5425, 0.1741], ["N", "2i", 0.0141, 0.2059, 0.3336], ["N", "2i", 0.328, 0.0806, 0.1737], ["N", "2i", 0.4561, 0.4788, 0.6718], ["H", "2i", 0.044, 0.9307, 0.2852], ["H", "2i", 0.0581, 0.5404, 0.6002], ["H", "2i", 0.1013, 0.0141, 0.0808], ["H", "2i", 0.1752, 0.1908, 0.6168], ["H", "2i", 0.2207, 0.7511, 0.9857], ["H", "2i", 0.2755, 0.6469, 0.4974], ["H", "2i", 0.2927, 0.1676, 0.8391], ["H", "2i", 0.304, 0.4205, 0.9725], ["H", "2i", 0.3713, 0.1375, 0.4765], ["H", "2i", 0.3757, 0.9249, 0.4158], ["H", "2i", 0.4231, 0.9042, 0.7498], ["H", "2i", 0.4248, 0.3835, 0.0639]]}}, "measured": ["Measured at 100 K: a = 6.853 Å, b = 7.146 Å, c = 14.302 Å, α = 100.99°, β = 91.83° and γ = 94.10° (CrystEngComm, 2007; COD 7202763). The relaxed volume is 4.9% smaller. In the measured cell, the relaxed fractional coordinates put every atom but H within 0.18 Å of its measured place, and every H within 0.28 Å. A measured place of H is often rough, above all where it was found with X-rays, which hardly see H and put it too near the atom that it is bonded to."], "notes_on_the_results": {"notes": ["DFT reaches this structure both by itself and after a learned potential has taken the relaxation's first steps. No distortion of lower symmetry was looked for, except any that an order of spins or orbitals brings, so the crystal may be unstable against one.", "The strongest bonds, judged by their lengths, form chains, and the shortest contact between those is O–H at 2.28 Å. Between atoms other than H it is C–O at 3.11 Å.", "No moments survive from a start with parallel spins.", "The band gap is indirect, from the zone-boundary point k = (0.5, −0.5, 0.5) to the zone-boundary point k = (0, 0.5, −0.5). The least direct gap lies at the zone-boundary point k = (0.5, −0.5, 0.5). Here k is in the reciprocal axes of the conventional cell."]}, "run_times": {"relaxation_and_ground_state": ["The learned potential PET-MAD, first guess at the structure, which DFT may not use (66 atoms): 68 s on 4 vCPUs (AMD EPYC).", "r²SCAN+rVV10 single point, 2 runs (66 atoms, spin-polarised): 21 s (16 k-points) and 21 s (18 k-points) on 16 vCPUs (AMD EPYC).", "r²SCAN+rVV10 relaxation, 5 runs (66 atoms): from 16 s (18 k-points, 2 steps) to 59 s (16 k-points, 18 steps) on 16 vCPUs (AMD EPYC), summing to 3.0 min.", "r²SCAN+rVV10 single point with band energies, 3 runs (66 atoms, 18 k-points): from 18 s (bands at 38 k-points) to 34 s (bands at 72 k-points) on 16 vCPUs (AMD EPYC), summing to 70 s.", "Together these used 82 vCPU-minutes."]}}